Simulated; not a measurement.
{"formula": "MgPt2Au", "space_group": "P4/mmm", "property": "electric field gradients and quadrupole couplings", "method": {"name": "r²SCAN", "program": "dft", "known_error": "These runs use's own PAW data, which differ from the ground state's."}, "notes": ["The gradients are for atoms at rest. Vzz is the tensor's principal value of largest size. A coupling is the size of eQVzz/h, for the isotope's tabulated quadrupole moment Q (Stone, IAEA, INDC(NDS)-0833, 2021).", "Spin–orbit coupling is left out, which can move the gradients at and beside Pt and Au. In our tests it moved some heavy elements' by next to nothing, and Bi's in Bi₂Se₃ by over half.", "We haven't compared a gradient at Pt with measurement, so the known error doesn't cover it."], "caution": "Some of these results are doubtful; see the notes after them.", "structure": {"cell": {"a": 3.985, "c": 3.979}, "sites": [["Mg", "1a", 0, 0, 0], ["Pt", "2e", 0, 0.5, 0.5], ["Au", "1c", 0.5, 0.5, 0]], "relaxed_in": "r²SCAN", "starting_structure": "a calculated one from the Alexandria database"}, "values": {"sites": {"Mg": {"Vzz_1e21_V_per_m2": -0.53, "asymmetry": 0.0, "isotope": "25Mg", "quadrupole_coupling_size_MHz": 2.55, "highest_NQR_line_MHz": 0.766}, "Pt": {"Vzz_1e21_V_per_m2": -7.33, "asymmetry": 0.49}, "Au": {"Vzz_1e21_V_per_m2": -12.5, "asymmetry": 0.0, "Vzz_axis": "along c", "isotope": "197Au", "quadrupole_coupling_size_MHz": 165, "highest_NQR_line_MHz": 82.6}}}, "ground_state": {"method": "r²SCAN", "program": "dft", "energy_above_hull_meV_per_atom": 24, "magnetic_order": "none"}, "notes_on_the_results": {"notes": ["By Löwdin's projections in the DFT code, Au's d orbitals hold 9.71 electrons, and dxy + dx²−y² − (dxz + dyz)/2 − dz² is +0.05, with z along the axis of Vzz. These counts move charge from anions to cations, so they compare only between sites with like neighbours, and to about 0.03 electron. A positive imbalance makes Vzz more positive, but uneven p orbitals, which aren't counted, often outweigh it.", "The gradient at Pt is what is left of large parts that cancel.", "The gradient at Au is less sure than the known error says. Those of linear gold(I) were 11 to 38% too small, and those of square-planar gold(III) up to 1.9 mm/s off, most of all where the measured one is near zero.", "At Mg and Pt, a coarser mesh of k-points may change the gradient by up to a quarter, or by 0.04 × 10²¹ V/m² where it is small."]}, "run_times": {"this_property": ["r²SCAN single point with electric field gradients (4 atoms, 15,876 k-points): 76 s on 4 vCPUs (Intel Xeon).", "r²SCAN single point with electric field gradients on a coarser k-mesh as a check (4 atoms, 6,300 k-points): 30 s on 4 vCPUs (Intel Xeon).", "r²SCAN single point (4 atoms, 3,168 k-points): 19 s on 4 vCPUs (AMD EPYC).", "Together these used 8.3 vCPU-minutes."]}}